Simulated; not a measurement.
{"fragment": "NO", "formula": "NO", "covered_by": "PF3*, 3 in the cell, or 3.0 a nm²", "face": "Rh(111)", "about": "Part of a network of reactions for the thermal atomic layer deposition of Rh on itself. The slab was cut from the crystal at rev-vdW-DF2's lattice (a = 3.811 Å), and is 6.6 Å thick, with its lowest 50% of atoms held. In rev-vdW-DF2's tests of this slab with Cl, CO and an adatom, a finer k-mesh than the energies' moved an energy of adsorption by up to 0.01 eV (0.6%), a wider cell (where the site was the same) by 0.04 eV (2.1%), and more held layers by 0.06 eV (3.0%), where the percentages are of those energies' mean size. The clean slab has no moment in rev-vdW-DF2, but r²SCAN+rVV10 has a magnetic state that is 3 meV an atom lower, which isn't used.", "method": "Plane-wave PAW DFT in our DFT code. rev-vdW-DF2 made the structures and vibrations, from starts that learned potentials proposed, and r²SCAN+rVV10, optB88-vdW and RPBE are single points on those structures. optB88-vdW is close kin to rev-vdW-DF2, so their agreement shows little. RPBE has no dispersion, so it binds large fragments too weakly, to the slab and to each other. A star marks what is adsorbed. Energies are electronic, with no zero-point energy unless they say so. PET-MAD ran with D3 dispersion. The slab is Rh64, with its lowest 32 atoms held, in a cell of 1.01 nm² by 22.5 Å, with a dipole correction. Its k-mesh is 2×2 shifted for structures and 3×3 shifted for energies, which are extrapolated from a Gaussian smearing of 0.2 eV. Each energy had a search for lower electronic states. rev-vdW-DF2's also tested for a magnet, and the other methods have spin only where it found one. In a bond or a structure the slab's atoms are marked (s) and the layer's (l), and z is from the slab's highest atom under the layer alone. Atoms count as bonded within 1.22 times the sum of their covalent radii plus 0.1 Å, and hollows of different stacking aren't told apart. Wavenumbers are with the slab held still, so by the reduced mass the stretch of a bond to one of its atoms is too low, by up to about half where that atom is much the lighter. The layer is held still too, so the stretch of a heavy atom's bond to one of its light atoms can be several times too low. The layer's copies are spectators, and whatever the equation names is added to them. Every structure has that same count, which stay whole on the slab but are arranged anew, and its energy is taken against the layer alone, as its own search arranged it, which needn't be the lowest way. What is added can squeeze the spectators into the rest of a small cell, which can cost more than on a wide face at this coverage. Only a metal atom that is added, bare or in a complex, may bond to spectators, and not if one of its ligands is their like. Any other bond to one counts as another species, and so as another step. Whether such a layer would form, or last at a process's temperature, isn't tested here.", "the_layer_alone_in_rev-vdW-DF2": {"copies_by_their_bonds": {"P to 1 Rh": 3}}, "known_errors": ["Against 9 binding energies of H, O and small molecules on Ru, Rh and Ir, derived from measurements, the mean absolute error was 0.33 eV (29% of the mean size) in rev-vdW-DF2, 0.49 (43%) in r²SCAN+rVV10, 0.33 (29%) in optB88-vdW and 0.29 (25%) in RPBE. In rev-vdW-DF2, all of them were too strong. RPBE's error is mostly that of NH₃ and two alkanes, which it binds too weakly or not at all. In rev-vdW-DF2, 7 differences between them of over 0.2 eV (0.61 on average) were 25% off, and 100% had the right sign. So rev-vdW-DF2 missed our pass mark (0.2 eV and 25%, with differences under 50% off and 85% right in sign). Trends between faces are barely tested. No measured case had a halogen, a precursor or a large ligand, or was on Mo or a compound.", "That check is of clean faces. Among spectators only two values were checked, water's binding among O on Ru and CO's barrier to burning among O on Rh (with 0.44 of a layer, against the measured 0.5), and the mean absolute error was 0.18 eV (20% of the mean size) in rev-vdW-DF2, 0.33 (37%) in r²SCAN+rVV10, 0.18 (21%) in optB88-vdW and 0.27 (30%) in RPBE. These are too few for a pass.", "A lower arrangement may exist. A fragment that is no step's reactant has seldom had such a start.", "Of 161 random states and tops on covered faces, a search twice as long from another seed found one lower by over 0.1 eV for 29 (18%), by 1.12 eV at most, and only a higher one for 25. It found one for 1 of the 2 that had none.", "In 14 random cases with no spin in the narrower cells, VASP's r²SCAN+rVV10 gave the saddles' heights over their two ends within 0.008 eV of this program's on average (1.0% of their mean size), and 0.04 eV at worst."], "search": "The learned potential PET-MAD relaxed 72 starts, and then 32 changes to the lowest. Another learned potential relaxed the lowest again. DFT relaxed 5 of the proposed structures.", "reaction": "NO(g) → NO*", "its_energy_eV": {"covered": {"rev-vdW-DF2": -2.67, "r²SCAN+rVV10": -2.75, "optB88-vdW": -2.6, "RPBE": -1.92, "range": "0.83 eV, 33% of their mean size (0.15 eV without RPBE)", "signs": "agree"}, "clean": {"rev-vdW-DF2": -2.68, "r²SCAN+rVV10": -2.76, "optB88-vdW": -2.6, "RPBE": -2.01}}, "rise_from_the_clean_face_eV": {"rev-vdW-DF2": 0.01, "r²SCAN+rVV10": 0.01, "optB88-vdW": 0.0, "RPBE": 0.09, "range": "0.09 eV, of values near zero (0.01 eV without RPBE)", "signs": "too near zero to tell"}, "in_rev-vdW-DF2": {"bonded": "N to 3 Rh", "bonded_on_the_clean_face": "N to 3 Rh", "bonds_to_the_slab_Å": {"N1–Rh(s)": [2.02, 2.02, 2.03]}, "own_bonds_Å": {"N1–O2": 1.21}, "bader_charge_e": -0.46, "bader_charges_e": {"N1": -0.09, "O2": -0.38}, "work_function_eV": {"the_layer_alone": 5.61, "with_it": 5.71}, "wavenumbers_cm-1": "158 166 338 406 412 1488", "to_the_nearest_spectators_Å": ["O2–F(l) 3.04", "O2–F(l) 3.40", "O2–F(l) 4.28"], "structure_Å": "N1 0.00 0.00 1.17; O2 0.00 -0.02 2.38; Rh(s) -1.37 -0.77 -0.09; Rh(s) 1.37 -0.78 -0.09; Rh(s) 0.00 1.59 -0.09; F(l) -0.81 2.85 2.99; F(l) -3.32 0.43 2.89; F(l) -0.71 -4.21 2.91"}, "run_times": ["a search for a fragment's layers with the learned potential PET-MAD (96 atoms): 1,648 s on 16 vCPUs (AMD EPYC).", "anneals by molecular dynamics, and relaxations with a learned potential, and not DFT (76 atoms): 96 s on one shared H100.", "relaxations with a learned potential, and not DFT, 2 runs (76 to 78 atoms): 1 s each on one shared H100.", "rev-vdW-DF2 relaxation of a slab in our DFT code, 9 runs (76 to 78 atoms): 60 to 144 s each on 16 vCPUs (AMD EPYC, Intel Xeon).", "rev-vdW-DF2 single point on a slab in our DFT code, with a search for lower electronic states, 3 runs (76 to 78 atoms): 48 to 497 s each on 16 vCPUs (AMD EPYC, Intel Xeon).", "a search for a fragment's poses with the learned potential PET-MAD (66 atoms): 104 s on 16 vCPUs (AMD EPYC).", "a search for a fragment's poses among spectators with the learned potential PET-MAD (78 atoms): 213 s on 16 vCPUs (Intel Xeon).", "r²SCAN+rVV10 single point on a slab in our DFT code, with a search for lower electronic states, 2 runs (76 to 78 atoms): 117 to 214 s each on 16 vCPUs (AMD EPYC, Intel Xeon).", "optB88-vdW single point on a slab in our DFT code, with a search for lower electronic states, 2 runs (76 to 78 atoms): 39 to 209 s each on 16 vCPUs (AMD EPYC, Intel Xeon).", "RPBE single point on a slab in our DFT code, with a search for lower electronic states, 2 runs (76 to 78 atoms): 44 to 51 s each on 16 vCPUs (AMD EPYC, Intel Xeon).", "rev-vdW-DF2 force constants of an adsorbate by finite differences in our DFT code (78 atoms): 162 s on 16 vCPUs (AMD EPYC)."]}